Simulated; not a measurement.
{"formula": "Pr5GeSi2", "space_group": "I4/mcm", "property": "magnetic moments under pressure", "method": {"name": "r²SCAN, from cells of slightly less and more volume with the shape and atoms relaxed, at 0 K", "program": "our DFT code", "known_error": "In our tests of r²SCAN on three strongly magnetic metals, the net moment's fall with pressure was within 12% of the measured one in two of them, but three times too small in YFe₂, and in 29 crystals whose d ln m/d ln V was 1 or more, another meta-GGA found no magnetic order in half, and typically differed by a factor of two in the rest; none of those tests used our PAW files with 4f in the core."}, "notes": ["The remaining notes are on the crystal's structure and ground state.", "Pr is calculated as trivalent, with its 4f electrons held in the core, so their moment and levels are left out. Its PAW file is pslibrary's, regenerated with an added f projector that was set by agreement with VASP.", "r²SCAN can give a metal moments that are too large, or that the real one lacks, and can choose the wrong order."], "values": {"log_moment_slope_with_log_volume": 0.99, "hydrostatic_bulk_modulus_GPa": 55.3}, "structure": {"cell": {"a": 7.911, "c": 14.094}, "sites": [["Pr", "4c", 0, 0, 0], ["Pr", "16l", 0.1772, 0.6772, 0.1453], ["Ge", "4a", 0, 0, 0.25], ["Si", "8h", 0.3867, 0.8867, 0]], "relaxed_in": "r²SCAN", "starting_structure": "a calculated one from the Materials Project"}, "ground_state": {"method": "r²SCAN", "program": "our DFT code", "energy_above_hull_meV_per_atom": 1, "magnetic_order_without_4f_moments": "ferromagnetic"}, "notes_on_the_results": {"notes": ["With 2% less and more volume (steps of 0.02 in ln V), and the shape and atoms relaxed, in the same magnetic order, the pressure changes by +1.16 and −1.06 GPa, which is a bulk modulus of 55.3 GPa. Each 1% of volume changes a by 0.21% and c by 0.59%.", "The integral of the spin density's size, which is 0.25 μB per atom, changes by −1.93% when squeezed and by +2.02% when stretched, so d ln m/d ln V is 0.99. The net moment changes by −0.007 and +0.009 μB per formula unit."]}, "run_times": {"this_property": ["Our DFT code, r²SCAN relaxation in a fixed cell, 5 runs (16 atoms, 200 k-points, spin-polarised): from 37 s (2 steps) to 57 s (3 steps) on 16 vCPUs (AMD EPYC), summing to 3.8 min."]}}